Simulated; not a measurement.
{"formula": "Pd2MnIn", "space_group": "Fm-3m", "property": "magnetic moments under pressure", "method": {"name": "r²SCAN, from cells of slightly less and more volume with the shape and atoms relaxed, at 0 K", "program": "dft", "known_error": "In our tests of r²SCAN on three strongly magnetic metals, the net moment's fall with pressure was within 12% of the measured one in two of them, but three times too small in YFe₂, and in 29 crystals whose d ln m/d ln V was 1 or more, another meta-GGA found no magnetic order in half, and typically differed by a factor of two in the rest."}, "notes": ["The remaining notes are on the crystal's structure and ground state.", "r²SCAN can give a metal moments that are too large, or that the real one lacks, and can choose the wrong order."], "caution": "The crystal's structure or ground state is in some doubt; see the notes after the results.", "structure": {"cell": {"a": 6.376}, "sites": [["Pd", "8c", 0.25, 0.25, 0.25], ["Mn", "4a", 0, 0, 0], ["In", "4b", 0.5, 0.5, 0.5]], "relaxed_in": "r²SCAN", "starting_structure": "a calculated one from the Materials Project"}, "values": {"log_moment_slope_with_log_volume": 0.25, "hydrostatic_bulk_modulus_GPa": 136}, "ground_state": {"method": "r²SCAN", "program": "dft", "energy_above_hull_meV_per_atom": 0, "magnetic_order": "ferromagnetic", "kind_of_order_is_decided_in_this_method": false}, "notes_on_the_results": {"notes": ["With 2% less and more volume (steps of 0.02 in ln V), and the shape and atoms relaxed, in the same magnetic order, the pressure changes by +2.86 and −2.59 GPa, which is a bulk modulus of 136 GPa.", "The integral of the spin density's size, which is 1.20 μB per atom, changes by −0.52% when squeezed and by +0.49% when stretched, so d ln m/d ln V is 0.25. The net moment changes by −0.026 and +0.024 μB per formula unit.", "The remaining notes are on the crystal's structure and ground state.", "The magnetic order is undecided, since the lowest states are too close to rank with confidence."]}, "run_times": {"this_property": ["r²SCAN relaxation in a fixed cell, 3 runs (4 atoms, 15×15×15 k-mesh, spin-polarised, 1 step): 17 to 29 s each on 16 vCPUs (AMD EPYC), summing to 72 s."]}}